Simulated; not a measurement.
{"material": "monolayer HfS₂ on VS₂", "family": "contacts to monolayer semiconductors", "design": {"channel": "HfS2", "contact": "VS2", "face": null}, "system": "monolayer HfS₂ on VS₂", "channel": "HfS₂", "contact": "VS₂", "contact_structure": "1T", "contact_face": "(0001)", "method": "One unstrained sheet on a slab of the contact, relaxed in r²SCAN+rVV10 by our DFT code, with 0.1 eV of Gaussian smearing, from a structure that the learned potential PET-MAD had chosen and relaxed. The free sheet's HSE06 band edges, with spin–orbit shifts from r²SCAN in VASP, are placed by the electrostatic potential at the sheet's innermost atoms. The values are the cells' weighted mean.", "check_against_measurements": {"summary": "Against published spectra of 18 monolayers on clean conductors (such as those of Bruix et al.), hole barriers were 0.20 eV off (root mean square, and 0.64 at worst), and the change from one channel to another 0.13 eV off, while three monolayer transistors' electron barriers (Xing et al. and Liu et al.) were 0.16 to 0.63 eV under the calculated ones. The change from one contact to another is much less sure: in those spectra it was 0.23 eV off, no better than predicting no change (0.20), and in devices, mostly of thicker flakes that were calculated as one sheet, it was 0.34 eV off against 0.42, a gain that rests on one laboratory's series, with only 5 of 14 large calculated changes measured at half their size or more. One more measured contact gave no result, as its relaxation didn't settle. A later comparison, with one spectrum each of MoSSe, WSSe, PtTe₂, phosphorene, arsenene and PbI₂ (such as that of Sakano et al.), was worse: their hole barriers were 0.38 eV off (0.73 for phosphorene), and a change of channel 0.41 eV, against 0.73 for predicting none. Beyond those, only the dichalcogenides of Mo and W, PtSe₂, InSe and GaSe were compared. The other properties, the metallic compounds and most of the other contacts weren't.", "properties": {"electron barrier": {"bar": "missed, with an error of 0.23 eV in a change of contact in spectra, against 0.20 for predicting no change, though it met the bar in devices and, over all the spectra, for a change of channel", "least_change_taken_as_resolved": "0.45 eV"}, "hole barrier": {"bar": "missed, with an error of 0.23 eV in a change of contact in spectra, against 0.20 for predicting no change, though it met the bar in devices and, over all the spectra, for a change of channel", "least_change_taken_as_resolved": "0.45 eV"}}, "failed": {"a barrier's change between two contacts, against spectra": "an error in a change of 0.23 eV, against a bar of 0.40 and 0.20 for predicting no change, though it beat that against devices"}}, "limits": "This is an ideal, clean and static contact to an undoped sheet, unlike a metal that is evaporated straight onto one. The free sheet's edges are moved rigidly, which leaves out the contact's screening of the gap and the mixing of their states. Barriers read from transistors can be far lower. Only pure Fe, Co and Ni have spin, and no charge density wave is looked for, though a contact's free top layer can relax into one. The sheet can shift one thin slab's work function by up to about 0.3 eV.", "definitions": "The electron barrier is the sheet's conduction edge less the Fermi level, and the hole barrier the Fermi level less its valence edge. The spacing is between the two facing planes of atoms. The work of separation parts the two without letting either relax.", "free_sheet": {"structure": "1T", "lattice_A": [3.633, 3.633], "ionisation_energy_eV": 6.946, "electron_affinity_eV": 4.893}, "values": {"electron_barrier_eV": 0.734, "hole_barrier_eV": 1.319, "work_function_of_slab_underside_eV": 5.682, "vacuum_level_change_on_adding_sheet_eV": -0.058, "rigid_work_of_separation_J_per_m2": 0.264, "spacing_between_outer_planes_A": 3.288}, "cells": [{"contact_thickness": "2 layers", "contact_strains": [-0.0116, -0.0116], "area_A2": 34.3, "weight": 0.359, "values": {"electron_barrier_eV": 0.704, "hole_barrier_eV": 1.349, "work_function_of_slab_underside_eV": 5.649, "vacuum_level_change_on_adding_sheet_eV": -0.055, "rigid_work_of_separation_J_per_m2": 0.266, "spacing_between_outer_planes_A": 3.295}, "largest_force_eV_per_A": 0.011, "structure_from_learned_potential": {"cell_A": [[0.0, 6.293, 0.0], [-5.45, -3.146, 0.0], [0.0, 0.0, 29.212]], "symbols": ["Hf", "S", "S", "Hf", "S", "S", "Hf", "S", "S", "S", "S", "S", "S", "V", "V", "V", "V", "S", "S", "S", "S", "S", "S", "S", "S", "V", "V", "V", "V", "S", "S", "S", "S"], "positions_A": [[-4.309, -0.318, 20.776], [-4.302, 1.782, 22.21], [-2.486, 0.724, 19.344], [-0.676, -0.317, 20.794], [-0.676, 1.789, 22.21], [1.138, 0.733, 19.337], [-2.493, 2.83, 20.77], [-2.496, 4.926, 22.212], [-0.677, 3.888, 19.343], [-0.004, 3.186, 16.002], [-2.736, 1.625, 16.001], [-0.014, 0.041, 16.005], [-2.733, -1.528, 16.009], [-0.918, 1.616, 14.539], [-3.641, 0.043, 14.538], [-0.919, 4.762, 14.541], [-3.644, 3.192, 14.539], [-4.549, -1.533, 13.075], [-1.824, 0.04, 13.076], [-4.55, 1.613, 13.076], [-1.824, 3.187, 13.076], [0.0, 3.146, 9.93], [-2.725, 1.573, 9.93], [0.0, 0.0, 9.93], [-2.725, -1.573, 9.93], [-0.908, 1.573, 8.468], [-3.633, 0.0, 8.468], [-0.908, 4.72, 8.468], [-3.633, 3.146, 8.468], [-4.542, -1.573, 7.0], [-1.817, 0.0, 7.0], [-4.542, 1.573, 7.0], [-1.817, 3.146, 7.0]]}, "structure_after_dft": {"cell_A": [[0.0, 6.293, 0.0], [-5.45, -3.146, 0.0], [0.0, 0.0, 29.212]], "symbols": ["Hf", "S", "S", "Hf", "S", "S", "Hf", "S", "S", "S", "S", "S", "S", "V", "V", "V", "V", "S", "S", "S", "S", "S", "S", "S", "S", "V", "V", "V", "V", "S", "S", "S", "S"], "positions_A": [[-4.306, -0.316, 20.672], [-4.306, 1.782, 22.11], [-2.488, 0.728, 19.24], [-0.674, -0.315, 20.678], [-0.673, 1.784, 22.11], [1.145, 0.735, 19.234], [-2.49, 2.833, 20.673], [-2.492, 4.928, 22.113], [-0.678, 3.885, 19.238], [-0.001, 3.164, 15.939], [-2.732, 1.602, 15.938], [-0.009, 0.019, 15.944], [-2.727, -1.55, 15.951], [-0.913, 1.595, 14.475], [-3.635, 0.022, 14.476], [-0.913, 4.74, 14.476], [-3.64, 3.172, 14.476], [-4.546, -1.55, 13.02], [-1.82, 0.021, 13.02], [-4.546, 1.596, 13.021], [-1.822, 3.169, 13.02], [0.0, 3.146, 10.063], [-2.725, 1.573, 10.063], [0.0, 0.0, 10.063], [-2.725, -1.573, 10.063], [-0.908, 1.573, 8.61], [-3.633, 0.0, 8.61], [-0.908, 4.72, 8.61], [-3.633, 3.146, 8.61], [-4.542, -1.573, 7.14], [-1.817, 0.0, 7.14], [-4.542, 1.573, 7.14], [-1.817, 3.146, 7.14]]}}, {"contact_thickness": "2 layers", "contact_strains": [0.0065, 0.0065], "area_A2": 80.02, "weight": 0.641, "values": {"electron_barrier_eV": 0.751, "hole_barrier_eV": 1.302, "work_function_of_slab_underside_eV": 5.701, "vacuum_level_change_on_adding_sheet_eV": -0.06, "rigid_work_of_separation_J_per_m2": 0.263, "spacing_between_outer_planes_A": 3.284}, "largest_force_eV_per_A": 0.012, "structure_from_learned_potential": {"cell_A": [[-1.817, 9.439, 0.0], [-7.266, -6.293, 0.0], [0.0, 0.0, 29.096]], "symbols": ["Hf", "S", "S", "Hf", "S", "S", "Hf", "S", "S", "Hf", "S", "S", "Hf", "S", "S", "Hf", "S", "S", "Hf", "S", "S", "S", "S", "S", "S", "S", "S", "S", "S", "S", "V", "V", "V", "V", "V", "V", "V", "V", "V", "S", "S", "S", "S", "S", "S", "S", "S", "S", "S", "S", "S", "S", "S", "S", "S", "S", "S", "V", "V", "V", "V", "V", "V", "V", "V", "V", "S", "S", "S", "S", "S", "S", "S", "S", "S"], "positions_A": [[-14.381, 0.076, 20.659], [-14.383, 2.178, 22.087], [-12.567, 1.123, 19.223], [-16.197, 3.222, 20.648], [-16.193, 5.316, 22.092], [-14.372, 4.271, 19.216], [-12.564, 3.222, 20.659], [-12.563, 5.321, 22.091], [-10.739, 4.271, 19.223], [-14.383, 6.367, 20.661], [-14.382, 8.469, 22.09], [-12.56, 7.419, 19.236], [-8.931, 3.222, 20.672], [-8.928, 5.326, 22.096], [-7.118, 4.265, 19.225], [-10.745, 6.367, 20.664], [-10.742, 8.472, 22.088], [-8.93, 7.418, 19.215], [-12.564, 9.517, 20.663], [-12.566, 11.615, 22.096], [-10.751, 10.574, 19.221], [-1.227, 6.308, 15.898], [-3.652, 4.219, 15.876], [-0.626, 3.166, 15.9], [-6.074, 2.128, 15.901], [-3.049, 1.076, 15.901], [-0.016, 0.023, 15.904], [-5.464, -1.024, 15.911], [-4.247, 7.362, 15.895], [-6.67, 5.274, 15.896], [-1.831, 4.564, 14.442], [-4.258, 2.466, 14.445], [-1.228, 1.416, 14.457], [-6.676, 0.37, 14.46], [-3.651, -0.678, 14.459], [-2.434, 7.714, 14.454], [-6.074, -2.772, 14.461], [-4.862, 5.619, 14.438], [-7.286, 3.52, 14.457], [-7.276, -1.378, 13.01], [-2.434, 2.813, 13.005], [-6.674, -4.523, 13.013], [-4.859, 0.717, 13.011], [-1.83, -0.329, 13.012], [-7.883, 1.768, 13.012], [-4.255, -2.422, 13.009], [-3.038, 5.967, 13.002], [-5.467, 3.865, 13.003], [-1.211, 6.293, 9.891], [-3.633, 4.195, 9.891], [-0.606, 3.146, 9.891], [-6.055, 2.098, 9.891], [-3.028, 1.049, 9.891], [0.0, 0.0, 9.891], [-5.45, -1.049, 9.891], [-4.239, 7.342, 9.891], [-6.661, 5.244, 9.891], [-1.817, 4.545, 8.448], [-4.239, 2.447, 8.448], [-1.211, 1.398, 8.448], [-6.661, 0.35, 8.448], [-3.633, -0.699, 8.448], [-2.422, 7.691, 8.448], [-6.055, -2.797, 8.448], [-4.844, 5.594, 8.448], [-7.266, 3.496, 8.448], [-7.266, -1.398, 7.0], [-2.422, 2.797, 7.0], [-6.661, -4.545, 7.0], [-4.844, 0.699, 7.0], [-1.817, -0.35, 7.0], [-7.872, 1.748, 7.0], [-4.239, -2.447, 7.0], [-3.028, 5.943, 7.0], [-5.45, 3.846, 7.0]]}, "structure_after_dft": {"cell_A": [[-1.817, 9.439, 0.0], [-7.266, -6.293, 0.0], [0.0, 0.0, 29.096]], "symbols": ["Hf", "S", "S", "Hf", "S", "S", "Hf", "S", "S", "Hf", "S", "S", "Hf", "S", "S", "Hf", "S", "S", "Hf", "S", "S", "S", "S", "S", "S", "S", "S", "S", "S", "S", "V", "V", "V", "V", "V", "V", "V", "V", "V", "S", "S", "S", "S", "S", "S", "S", "S", "S", "S", "S", "S", "S", "S", "S", "S", "S", "S", "V", "V", "V", "V", "V", "V", "V", "V", "V", "S", "S", "S", "S", "S", "S", "S", "S", "S"], "positions_A": [[-14.38, 0.079, 20.546], [-14.38, 2.176, 21.983], [-12.566, 1.125, 19.112], [-16.193, 3.225, 20.541], [-16.194, 5.318, 21.987], [-14.374, 4.272, 19.108], [-12.562, 3.223, 20.545], [-12.561, 5.318, 21.988], [-10.74, 4.276, 19.112], [-14.379, 6.37, 20.555], [-14.382, 8.469, 21.988], [-12.56, 7.421, 19.127], [-8.928, 3.225, 20.552], [-8.927, 5.324, 21.989], [-7.112, 4.266, 19.115], [-10.744, 6.37, 20.554], [-10.74, 8.471, 21.987], [-8.928, 7.421, 19.107], [-12.561, 9.518, 20.557], [-12.564, 11.616, 21.989], [-10.751, 10.57, 19.113], [-1.217, 6.294, 15.83], [-3.644, 4.205, 15.802], [-0.618, 3.15, 15.832], [-6.069, 2.116, 15.831], [-3.042, 1.06, 15.833], [-0.006, 0.01, 15.839], [-5.456, -1.038, 15.846], [-4.236, 7.35, 15.824], [-6.663, 5.262, 15.825], [-1.817, 4.551, 14.376], [-4.253, 2.449, 14.377], [-1.22, 1.402, 14.384], [-6.665, 0.358, 14.392], [-3.643, -0.69, 14.39], [-2.419, 7.704, 14.382], [-6.066, -2.78, 14.389], [-4.853, 5.612, 14.372], [-7.279, 3.512, 14.382], [-7.269, -1.387, 12.948], [-2.43, 2.801, 12.946], [-6.672, -4.531, 12.951], [-4.854, 0.704, 12.948], [-1.824, -0.342, 12.951], [-7.875, 1.759, 12.95], [-4.251, -2.432, 12.947], [-3.03, 5.956, 12.944], [-5.462, 3.856, 12.944], [-1.211, 6.293, 10.035], [-3.633, 4.195, 10.035], [-0.606, 3.146, 10.035], [-6.055, 2.098, 10.035], [-3.028, 1.049, 10.035], [0.0, 0.0, 10.035], [-5.45, -1.049, 10.035], [-4.239, 7.342, 10.035], [-6.661, 5.244, 10.035], [-1.817, 4.545, 8.602], [-4.239, 2.447, 8.602], [-1.211, 1.398, 8.602], [-6.661, 0.35, 8.602], [-3.633, -0.699, 8.602], [-2.422, 7.691, 8.602], [-6.055, -2.797, 8.602], [-4.844, 5.594, 8.602], [-7.266, 3.496, 8.602], [-7.266, -1.398, 7.153], [-2.422, 2.797, 7.153], [-6.661, -4.545, 7.153], [-4.844, 0.699, 7.153], [-1.817, -0.35, 7.153], [-7.872, 1.748, 7.153], [-4.239, -2.447, 7.153], [-3.028, 5.943, 7.153], [-5.45, 3.846, 7.153]]}}], "run_times": ["starting structure from the learned potential PET-MAD, 2 runs (33 to 75 atoms): 24 to 29 s each on 16 vCPUs (AMD EPYC).", "r²SCAN+rVV10 relaxation in our DFT code, 2 runs (33 to 75 atoms): 121 to 557 s each on 16 vCPUs (Intel Xeon).", "r²SCAN+rVV10 single point in our DFT code (33 atoms): 51 s on 16 vCPUs (AMD EPYC).", "r²SCAN+rVV10 single points on the whole and its two parts in our DFT code, 2 runs (33 to 75 atoms): 38 to 102 s each on 16 vCPUs (AMD EPYC).", "r²SCAN+rVV10 single point in our DFT code (75 atoms): 81 s on 60 vCPUs (AMD EPYC)."]}